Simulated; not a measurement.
{"formula": "(NH4)6Sb4(SO4)3F12", "space_group": "P3", "property": "relaxed structure and ground state", "method": {"name": "r²SCAN", "program": "dft", "spin_orbit_shift_from": {"band gap": "r²SCAN+SOC", "formation energy": "r²SCAN+SOC"}, "in_general": "The crystal is relaxed with density functional theory in a plane-wave PAW code, using r²SCAN, a meta-GGA functional, with spin. DFT starts from a learned potential's guess (PET-MAD or PET-OMat) where that lies near the starting structure, and from the starting structure too where the guess goes far. A few collinear magnetic orders are tried wherever a moment survives, and the relaxation keeps the starting symmetry unless such an order lowers it. All this is at 0 K, for perfectly ordered crystals, without zero-point energy, spin–orbit coupling, a Hubbard U or long-range dispersion forces."}, "structure": {"cell": {"a": 17.014, "c": 7.508}, "sites": [["N", "3d", 0.0283, 0.276, 0], ["N", "3d", 0.0594, 0.483, 0.6884], ["N", "3d", 0.1274, 0.7417, 0.4711], ["N", "3d", 0.2656, 0.2337, 0.7931], ["N", "3d", 0.3886, 0.1179, 0.358], ["N", "3d", 0.4559, 0.3943, 0.1554], ["H", "3d", 0.0056, 0.5628, 0.1689], ["H", "3d", 0.0389, 0.2484, 0.1123], ["H", "3d", 0.0273, 0.7936, 0.7677], ["H", "3d", 0.0568, 0.262, 0.8923], ["H", "3d", 0.0521, 0.4787, 0.5514], ["H", "3d", 0.0828, 0.674, 0.4861], ["H", "3d", 0.0727, 0.5452, 0.7348], ["H", "3d", 0.0585, 0.3452, 0.0172], ["H", "3d", 0.1111, 0.4718, 0.7231], ["H", "3d", 0.0907, 0.7744, 0.4523], ["H", "3d", 0.1675, 0.7528, 0.3622], ["H", "3d", 0.1676, 0.7666, 0.5822], ["H", "3d", 0.2589, 0.1737, 0.7485], ["H", "3d", 0.2778, 0.2401, 0.9284], ["H", "3d", 0.2882, 0.0397, 0.9782], ["H", "3d", 0.3185, 0.286, 0.7251], ["H", "3d", 0.3319, 0.1164, 0.3075], ["H", "3d", 0.3908, 0.0609, 0.3208], ["H", "3d", 0.3992, 0.3319, 0.1755], ["H", "3d", 0.3868, 0.1204, 0.4941], ["H", "3d", 0.4461, 0.1737, 0.3131], ["H", "3d", 0.4334, 0.0001, 0.7421], ["H", "3d", 0.5045, 0.4063, 0.2495], ["H", "3d", 0.4815, 0.3985, 0.03], ["Sb", "1a", 0, 0, 0.009], ["Sb", "1b", "1/3", "2/3", 0.4701], ["Sb", "1c", "2/3", "1/3", 0.3922], ["Sb", "3d", 0.018, 0.1523, 0.5154], ["Sb", "3d", 0.2187, 0.7199, 0.9659], ["Sb", "3d", 0.5025, 0.2001, 0.8767], ["S", "3d", 0.1256, 0.5105, 0.2321], ["S", "3d", 0.1957, 0.1727, 0.2453], ["S", "3d", 0.4963, 0.3631, 0.6098], ["O", "3d", 0.0162, 0.8211, 0.4295], ["O", "3d", 0.0388, 0.8803, 0.1289], ["O", "3d", 0.0397, 0.4487, 0.3215], ["O", "3d", 0.1274, 0.4761, 0.0495], ["O", "3d", 0.133, 0.6015, 0.2153], ["O", "3d", 0.2012, 0.0877, 0.2569], ["O", "3d", 0.2037, 0.5181, 0.3337], ["O", "3d", 0.2817, 0.2466, 0.177], ["O", "3d", 0.4152, 0.369, 0.5671], ["O", "3d", 0.4723, 0.2658, 0.6166], ["O", "3d", 0.532, 0.4045, 0.7885], ["O", "3d", 0.5678, 0.4107, 0.473], ["F", "3d", 0.0568, 0.2629, 0.3805], ["F", "3d", 0.098, 0.6475, 0.8557], ["F", "3d", 0.1027, 0.0322, 0.8451], ["F", "3d", 0.102, 0.2357, 0.7028], ["F", "3d", 0.1627, 0.7744, 0.1011], ["F", "3d", 0.1918, 0.4302, 0.7735], ["F", "3d", 0.2347, 0.65, 0.6337], ["F", "3d", 0.2486, 0.0724, 0.6273], ["F", "3d", 0.3937, 0.1969, 0.9733], ["F", "3d", 0.419, 0.0993, 0.7255], ["F", "3d", 0.4716, 0.1016, 0.0482], ["F", "3d", 0.5614, 0.2758, 0.2304]], "relaxed_in": "r²SCAN", "starting_structure": "one from the Crystallography Open Database (Waskowska and Lis, Acta Crystallographica C (39,1983-), 1988), to which we added H by geometry, and in which we moved one misplaced Sb site", "before_relaxation": {"space_group": "P3", "cell": {"a": 17.07, "c": 7.515}, "sites": [["N", "3d", 0.0291, 0.2685, 0], ["N", "3d", 0.0606, 0.4868, 0.6887], ["N", "3d", 0.131, 0.7407, 0.4645], ["N", "3d", 0.2683, 0.2304, 0.7914], ["N", "3d", 0.3896, 0.12, 0.3543], ["N", "3d", 0.4556, 0.3905, 0.1487], ["H", "3d", 0.0015, 0.5717, 0.1552], ["H", "3d", 0.0134, 0.2389, 0.1181], ["H", "3d", 0.0231, 0.7862, 0.7935], ["H", "3d", 0.0321, 0.2271, 0.9116], ["H", "3d", 0.0649, 0.4764, 0.5604], ["H", "3d", 0.0701, 0.6901, 0.4951], ["H", "3d", 0.0831, 0.5519, 0.7094], ["H", "3d", 0.0885, 0.3248, 0.0068], ["H", "3d", 0.0976, 0.4678, 0.7576], ["H", "3d", 0.1286, 0.7973, 0.4541], ["H", "3d", 0.1507, 0.7278, 0.3498], ["H", "3d", 0.1744, 0.7477, 0.559], ["H", "3d", 0.2539, 0.1733, 0.7308], ["H", "3d", 0.288, 0.2295, 0.9149], ["H", "3d", 0.3011, 0.0178, 0.9634], ["H", "3d", 0.3174, 0.2821, 0.7264], ["H", "3d", 0.3272, 0.1076, 0.3327], ["H", "3d", 0.391, 0.0629, 0.3463], ["H", "3d", 0.4074, 0.3271, 0.1287], ["H", "3d", 0.4094, 0.1465, 0.4744], ["H", "3d", 0.4307, 0.1632, 0.2639], ["H", "3d", 0.4545, 0.0033, 0.7273], ["H", "3d", 0.4872, 0.3947, 0.2617], ["H", "3d", 0.4993, 0.4105, 0.0491], ["Sb", "1a", 0, 0, 0.0077], ["Sb", "1b", "1/3", "2/3", 0.4666], ["Sb", "1c", "2/3", "1/3", 0.3711], ["Sb", "3d", 0.0239, 0.1556, 0.514], ["Sb", "3d", 0.2175, 0.7233, 0.9621], ["Sb", "3d", 0.5045, 0.199, 0.8701], ["S", "3d", 0.1272, 0.5138, 0.2346], ["S", "3d", 0.1971, 0.1687, 0.2434], ["S", "3d", 0.4978, 0.3628, 0.6027], ["O", "3d", 0.0105, 0.8224, 0.4264], ["O", "3d", 0.0339, 0.8732, 0.1232], ["O", "3d", 0.0396, 0.4502, 0.3115], ["O", "3d", 0.1317, 0.4834, 0.0532], ["O", "3d", 0.1349, 0.6034, 0.2238], ["O", "3d", 0.1972, 0.0808, 0.2483], ["O", "3d", 0.2011, 0.5183, 0.3431], ["O", "3d", 0.2824, 0.2392, 0.1832], ["O", "3d", 0.4187, 0.3699, 0.5562], ["O", "3d", 0.4739, 0.2661, 0.6073], ["O", "3d", 0.5281, 0.4014, 0.783], ["O", "3d", 0.5714, 0.4124, 0.4723], ["F", "3d", 0.063, 0.2652, 0.3803], ["F", "3d", 0.0971, 0.6531, 0.8515], ["F", "3d", 0.1016, 0.0297, 0.8492], ["F", "3d", 0.1081, 0.2343, 0.6973], ["F", "3d", 0.163, 0.7776, 0.0988], ["F", "3d", 0.189, 0.4282, 0.776], ["F", "3d", 0.2374, 0.6546, 0.6256], ["F", "3d", 0.2452, 0.0628, 0.6238], ["F", "3d", 0.4, 0.2003, 0.9679], ["F", "3d", 0.4201, 0.0981, 0.7242], ["F", "3d", 0.4756, 0.1054, 0.0465], ["F", "3d", 0.5625, 0.282, 0.2136]]}}, "values": {"volume_Å3_per_atom": 10.29, "density_g_per_cm3": 2.94, "formation_energy_eV_per_atom": -1.314, "cohesive_energy_eV_per_atom": 3.75, "band_gap_eV": 4.57, "least_direct_gap_eV": 4.57, "formation_energy_with_spin_orbit_eV_per_atom": -1.311, "band_gap_with_spin_orbit_eV": 4.53, "magnetic_order": "none"}, "notes_on_the_results": {"notes": ["Relaxed (NH₄)₆Sb₄(SO₄)₃F₁₂: space group P3, 183 atoms in the primitive cell, 10.29 Å³ per atom, 2.94 g/cm³", "Neighbours: N1, N2, N3, N4, N5 and N6 have 4 H at 1.02 to 1.03 Å. H1, H5, H8, H10, H14, H16, H18, H19, H23 and H24 have 1 N at 1.03 Å, and face 1 O at 1.78 to 1.99 Å (N–H···O 158 to 179°). H2 and H11 have 1 N at 1.02 Å, and face 1 F at 2.00 to 2.03 Å (N–H···F 137 to 144°). H3, H4, H7, H9, H12, H13, H20, H21 and H22 have 1 N at 1.02 to 1.03 Å, and face 1 F at 1.78 to 1.96 Å (N–H···F 149 to 179°). H6 and H17 have 1 N at 1.02 to 1.03 Å, and face 1 O at 2.04 to 2.06 Å (N–H···O 142 to 165°). H15 has 1 N at 1.02 Å, and faces 1 F at 2.36 Å (N–H···F 170°). Sb1, Sb2 and Sb3 have 3 F at 1.97 to 1.98 Å and 3 O at 2.59 to 2.67 Å [SbF₃ trigonal pyramid]. Sb4 and Sb5 have 4 F (3 at 1.92 to 2.00 and 1 at 2.76 to 2.83 Å) and 2 O at 2.50 to 2.60 Å. Sb6 has 3 F (1 at 1.95, 1 at 1.96 and 1 at 1.97 Å) and 2 O at 2.43 and 2.53 Å. S1, S2 and S3 have 4 O at 1.46 to 1.50 Å. O1, O2, O4, O5, O6, O7, O10, O11 and O12 have 1 S at 1.48 to 1.50 Å and 1 Sb at 2.43 to 2.67 Å (S–O–Sb 113 to 126°). O3, O8 and O9 have 1 S at 1.46 to 1.47 Å. F1, F5, F9 and F11 have 1 Sb at 1.92 to 1.97 Å. F2, F4, F6, F8, F10 and F12 have 1 H at 1.78 to 1.96 Å on another atom and 1 Sb at 1.95 to 2.00 Å. F3 and F7 have 2 Sb (1 at 1.98 and 1 at 2.76 to 2.83 Å) (137 to 139° apart).", "The strongest bonds, judged by their lengths, form separate Sb₄S₃O₁₂F₁₂, Sb₃S₃O₁₂F₉, NH₄ and SbF₃ groups, and the shortest contact between those is H–F at 1.78 Å. Between atoms other than H it is Sb–O at 2.67 Å.", "DFT ends in this structure from the starting structure. From a learned potential's guess it ends with 66 of the 183 atoms over 0.15 Å from their places here, by up to 1.09 Å for H. That is 26 meV lower for all 183 atoms together.", "Formation energy: −1.314 eV per atom, from N₂ molecules, H₂ molecules, rhombohedral Sb (space group R-3m), orthorhombic S₈ (space group Fddd), O₂ molecules and F₂ molecules.", "Magnetism: no moments survive from a start with parallel spins.", "Band gap (r²SCAN): 4.57 eV, direct, at Γ.", "Band gap in r²SCAN, with spin–orbit coupling: 4.53 eV, against 4.57 eV without it. With it the gap is direct, or nearly so.", "In r²SCAN the coupling raises the formation energy by 0.003 eV per atom, to −1.311."]}, "run_times": {"this_calculation": ["The learned potential PET-MAD, first guess at the structure, which DFT may not use (183 atoms): 2.9 min on 4 vCPUs (Intel Xeon).", "r²SCAN single point, 3 runs (183 atoms, 9 k-points): from 29 s to 3.4 min (spin-polarised) on 16 vCPUs, summing to 5.7 min.", "r²SCAN relaxation, 5 runs (183 atoms): from 80 s (24 k-points, 2 steps) to 3.2 min (9 k-points, 11 steps) on 16 vCPUs, summing to 9.8 min.", "r²SCAN single point with band energies, 2 runs (183 atoms, 9 k-points): 4.6 min (bands at 19 k-points) and 6.6 min (bands at 26 k-points) on 16 vCPUs (Intel Xeon).", "r²SCAN+SOC single point with band energies (183 atoms, 9 k-points, bands at 7 k-points): 5.4 min on 16 vCPUs (AMD EPYC).", "Together these used 8.8 vCPU-hours."]}}